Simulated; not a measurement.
{"formula": "Sc6Pd2Si", "space_group": "P-62m", "property": "electric field gradients and quadrupole couplings", "method": {"name": "r²SCAN", "program": "our DFT code", "known_error": "In our tests on 74 crystals, none a known magnet or with a U, 83 quadrupole couplings lay typically 10% from the measured ones, but small ones can be far off, and in four salts with nearly degenerate d orbitals Fe's Mössbauer splittings were mostly 1.6 to 3 times too large."}, "notes": ["The gradients are for atoms at rest. Vzz is the tensor's principal value of largest size. A coupling is the size of eQVzz/h, for the isotope's tabulated quadrupole moment Q (Stone, IAEA, INDC(NDS)-0833, 2021). A site's number counts its element's sites in the structure's order.", "The gradient at Pd is what is left of large parts that cancel. In our repeats of gradients over 0.3 × 10²¹ V/m² that passed our other checks, our DFT code's and VASP's sizes differed by over a quarter at 3 of 36 sites of Pd and 12 of 55 of Pt.", "The gradients are those of the magnetic state, whose order, uneven filling of the orbitals or slight distortion can give a site a gradient or an asymmetry that the structure's symmetry forbids. Where it makes a site's atoms differ, the largest is given. An NQR line leaves out the hyperfine field of that order, which would split it.", "The remaining notes are on the crystal's structure and ground state.", "r²SCAN can give a metal moments that are too large, or that the real one lacks, and can choose the wrong order."], "caution": "Some of these results are doubtful; see the notes after them.", "structure": {"cell": {"a": 7.228, "c": 4.086}, "sites": [["Sc", "3f", 0.2588, 0, 0], ["Sc", "3g", 0.6002, 0, 0.5], ["Pd", "2c", "1/3", "2/3", 0], ["Si", "1b", 0, 0, 0.5]], "relaxed_in": "r²SCAN", "starting_structure": "a calculated one from the Open Quantum Materials Database"}, "values": {"sites": {"Sc1": {"Vzz_1e21_V_per_m2": -2.15, "asymmetry": 0.64, "Vzz_axis": "at right angles to c", "isotope": "45Sc", "quadrupole_coupling_size_MHz": 11.4, "highest_NQR_line_MHz": 2.34}, "Sc2": {"Vzz_1e21_V_per_m2": -1.28, "asymmetry": 0.29, "Vzz_axis": "along c", "isotope": "45Sc", "quadrupole_coupling_size_MHz": 6.79, "highest_NQR_line_MHz": 1.44}, "Pd": {"Vzz_1e21_V_per_m2": -4.59, "asymmetry": 0.0, "isotope": "105Pd", "quadrupole_coupling_size_MHz": 73.2, "highest_NQR_line_MHz": 22.0}, "Si": {"Vzz_1e21_V_per_m2": -1.55, "asymmetry": 0.0}}}, "ground_state": {"method": "r²SCAN", "program": "our DFT code", "energy_above_hull_meV_per_atom": 92, "magnetic_order": "antiferromagnetic"}, "notes_on_the_results": {"notes": ["At Pd and Si, a coarser mesh of k-points may change the gradient by up to a quarter, or by 0.04 × 10²¹ V/m² where it is small."]}, "run_times": {"this_property": ["Our DFT code, r²SCAN single point with electric field gradients, 2 runs (18 atoms, spin-polarised): 52 s (648 k-points) and 59 s (294 k-points) on 16 vCPUs."]}}